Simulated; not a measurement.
{"formula": "La2MgMnSe5", "space_group": "Cmc2_1", "property": "relaxed structure and formation energy", "method": {"name": "r²SCAN", "program": "dft", "known_error": "On compounds other than oxides and halides in our tests, it missed measured formation enthalpies by 0.06 eV per atom and volumes by 1.6% on average. Its competing phases and elements may have used any of our builds. Put on one zero, their energies agreed within 0.13 meV per atom in nine of ten, but about one magnetic run in fifty ended in another state."}, "notes": ["A learned potential took the relaxation's first steps, and DFT finished it. No distortion of lower symmetry was looked for, except any that an order of spins or orbitals brings, so the crystal may be unstable against one.", "The hull is built from a list of measured and predicted phases of these elements, in the same method. Most of those were relaxed by a learned potential and then loosely by DFT, which in a few left the potential's cell as it was.", "In our tests the cohesive energies of 22 transition metals missed by 0.4 eV per atom on average, and a compound carries its elements' errors in proportion.", "A label such as La1 counts that element's sites, in the structure's order.", "Our list of phases has no other structure of this formula, so none was compared.", "Its gap is called direct or indirect in the zone of the magnetic cell, which is twice as large as the crystal's primitive cell and folds its bands.", "r²SCAN can choose the wrong magnetic order, or give one to a crystal that really has none."], "caution": "Some of these results are doubtful; see the notes after them.", "values": {"formation_energy_eV_per_atom": -1.82, "energy_above_hull_meV_per_atom": 20, "cohesive_energy_eV_per_atom": 4.65, "band_gap_eV": 1.25, "gap_is_direct": false, "least_direct_gap_eV": 1.42, "density_g_per_cm3": 5.6, "volume_Å3_per_atom": 24.79, "magnetic_order": "antiferromagnetic", "kind_of_order_is_decided_in_this_method": true, "net_moment_μB_per_formula_unit": 0.0, "dimensions_of_bonding": 3, "is_polar": true, "nearest_neighbours_Å": {"Mn–Se": 2.46, "Mg–Se": 2.65, "La–Se": 3.05}, "neighbours": {"La1 and La2": "8 Se at 3.05 to 3.29 Å", "Mg": "6 Se at 2.65 to 2.84 Å [MgSe₆ octahedron, angles 84 to 98°]", "Mn": "4 Se (2 at 2.46, 1 at 2.47 and 1 at 2.58 Å) [MnSe₄, with angles of 88, 108 and 116°]", "Se1": "2 Mn at 2.46 Å (116° apart), 1 Mg at 2.78 Å and 2 La at 3.25 and 3.29 Å", "Se2": "2 Mg at 2.77 Å and 3 La at 3.05 Å", "Se3": "1 Mn at 2.58 Å, 2 Mg at 2.84 Å and 3 La (1 at 3.19 and 2 at 3.23 Å)", "Se4": "1 Mg at 2.65 Å and 4 La (2 at 3.14 and 2 at 3.20 Å)", "Se5": "1 Mn at 2.47 Å and 4 La (2 at 3.09 and 2 at 3.11 Å)"}, "shortest_distances_of_other_pairs_Å": {"Mg–Mn": 3.37, "La–Mg": 3.77}, "lowest_mixture_of_other_formulas": [{"formula": "La2Se3", "space_group": "Pnma", "share_of_atoms": 0.556, "formation_energy_eV_per_atom": -2.348, "structure_is_by_analogy": true}, {"formula": "MgSe", "space_group": "P6_3mc", "share_of_atoms": 0.222, "formation_energy_eV_per_atom": -1.473, "structure_is_from": "the Materials Project"}, {"formula": "MnSe", "space_group": "F-43m", "share_of_atoms": 0.222, "formation_energy_eV_per_atom": -0.94, "structure_is_from": "the Materials Project"}], "energy_above_that_mixture_meV_per_atom": 20}, "structure": {"cell": {"a": 4.171, "b": 17.496, "c": 12.23}, "sites": [["La", "4a", 0, 0.114, 0], ["La", "4a", 0, 0.1315, 0.384], ["Mg", "4a", 0, 0.2053, 0.6735], ["Mn", "4a", 0, 0.4407, 0.2314], ["Se", "4a", 0, 0.0497, 0.6261], ["Se", "4a", 0, 0.2877, 0.0244], ["Se", "4a", 0, 0.3101, 0.3298], ["Se", "4a", 0, 0.3564, 0.6868], ["Se", "4a", 0, 0.4969, 0.9128]], "relaxed_in": "r²SCAN", "before_relaxation": {"source": "a calculated one from the Alexandria database", "space_group": "Cmc2_1", "cell": {"a": 4.186, "b": 17.561, "c": 12.181}, "sites": [["La", "4a", 0, 0.1142, 0], ["La", "4a", 0, 0.1299, 0.3832], ["Mg", "4a", 0, 0.2049, 0.673], ["Mn", "4a", 0, 0.4378, 0.2324], ["Se", "4a", 0, 0.0485, 0.6253], ["Se", "4a", 0, 0.2884, 0.0232], ["Se", "4a", 0, 0.3092, 0.332], ["Se", "4a", 0, 0.3563, 0.687], ["Se", "4a", 0, 0.4977, 0.9128]]}}, "notes_on_the_results": {"notes": ["Through its 8 Se, La1 shares faces with 3 La, edges with 3 La, 3 Mg and 2 Mn, and corners with 4 La, 3 Mg and 2 Mn. Through its 8 Se, La2 shares faces with 3 La and 1 Mg, edges with 3 La and 2 Mg, and corners with 4 La, 2 Mg and 5 Mn. Through its 6 Se, Mg shares a face with 1 La, edges with 5 La, 2 Mg and 2 Mn, and corners with 5 La. Through its 4 Se, Mn shares edges with 2 La and 2 Mg, and corners with 7 La and 2 Mn (Mn–Se–Mn 116°).", "The formation energy is relative to double hcp La, hcp Mg, antiferromagnetic δ-Mn (lower in r²SCAN than its usual form) and trigonal Se.", "The MgSe in the mixture lies 11 meV per atom below a measured form, which is in space group Fm-3m (COD 9008673).", "The MnSe in the mixture lies 40 meV per atom below its usual form, which is in space group Fm-3m (COD 1541251).", "Without a U, the gap in r²SCAN of a compound with moments on an open d shell can be several times too narrow."]}, "run_times": {"relaxation_and_ground_state": ["The learned potential PET-OMat, first guess at the structure, which DFT may not use (18 atoms): 11 s on 4 vCPUs (AMD EPYC).", "r²SCAN single point (18 atoms, 24 k-points, spin-polarised): 45 s on 4 vCPUs (AMD EPYC).", "r²SCAN single point, 14 runs (spin-polarised): from 23 s (18 atoms, 81 k-points, light settings) to 67 s (18 atoms, 80 k-points, light settings) on 16 vCPUs, summing to 9.3 min.", "r²SCAN relaxation, 2 runs (spin-polarised): 54 s (36 atoms, 12 k-points, 5 steps) and 2.8 min (18 atoms, 81 k-points, 6 steps) on 16 vCPUs.", "r²SCAN single point with band energies, 3 runs (36 atoms, 48 k-points, spin-polarised): from 1.9 min (bands at 22 k-points) to 3.3 min (bands at 55 k-points) on 16 vCPUs (AMD EPYC), summing to 7.2 min.", "Together these used 5.4 vCPU-hours."]}}